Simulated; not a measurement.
{"material": "amorphous SiO₂/largely crystalline HfO₂ with an oxide layer of 75% Sm and 25% Al", "family": "dipole layers between amorphous silica and largely crystalline hafnia", "design": {"dopant": "Sm", "codopant": "Al", "share": 25}, "added_cations_1e14_per_cm2": {"Al": 1.81, "Sm": 5.44}, "method": "Learned potentials made this structure. NEP89 quenched the two films, and PET-MAD relaxed them, and then, with every mass set to 25 u, melted the middle of the stack at 5000 K, held it at 3200 K for 4.5 ps, cooled it to 1400 K in 9 ps and then to 100 K, and relaxed it. r²SCAN in our DFT code at 500 eV (PAW, Γ point, dipole correction) then relaxed it for up to 12 steps, towards 0.12 eV/Å. Atoms tagged 0 stayed where the potentials put them, and those tagged 2 moved as one body. The undoped stacks' and crystalline oxides' values were calculated beforehand in our DFT code, with the same PAW files. A threshold shift is the vacuum step of a blank, which is the same stack with a layer of HfO₂, less this stack's. The learned potential is poor for open 4f shells, so it melted Y in place of Sm, and only the DFT relaxation tells the two apart. There Sm is trivalent, with its 4f electrons held in the core, so their levels are left out of the gap.", "check_against_measurements": "This method missed its check: for six elements, differences between mean shifts were 0.32 V off, where 0.25 was allowed and predicting no change gives 0.44. That supports a large change's direction, and not its size. The other quantities are unchecked. Measured with Al alone, in other stacks: +40 mV for each 10¹⁴/cm² (Suarez-Segovia et al., IEEE Electron Device Letters), and +0.12 V for 0.56 nm of its oxide (Zheng et al., IEEE Transactions on Electron Devices, 2022). No measured shift was compared for Sm.", "limits": "There is no silicon channel, gate metal or fixed charge, and the layer was put at the interface by hand. The potentials have no explicit long-range electrostatics. PET-MAD's energies favour large dipoles more than r²SCAN's do, so it probably exaggerates differences between layers. The slab's free faces can set its gap. The melt's height is fixed by an assumed volume for each oxide, which the added thickness mostly repeats.", "note": "This is one small glass. Its step scatters from glass to glass by 0.6 to 1.2 V, depending on the layer, so only the mean of many is a prediction. A state's shares are as our DFT code divides it among the atoms, and another division would give other shares.", "caution": "Some of these results are doubtful; see the notes after them.", "zero_of_the_shifts": "The blank only adds HfO₂ to HfO₂, which should shift nothing, yet its vacuum step lies 0.26 ± 0.05 V from that of the stack with no layer, for an unknown cause. So the zero of these shifts is unsure by about that much, and those from the blank were mostly more negative than the measured ones.", "threshold_shift_of_all_cells_V": {"mean": -0.41, "standard_error": 0.08, "cells": 128, "mean_from_the_stack_with_no_layer": -0.145}, "r2SCAN": {"vacuum_step_hafnia_less_silica_eV": -1.269, "slab_gap_eV": 4.151, "highest_filled_state_shares": {"Si": 0.02, "O": 0.95, "Hf": 0.0, "Sm": 0.03, "Al": 0.0}, "lowest_empty_state_shares": {"Si": 0.01, "O": 0.49, "Hf": 0.32, "Sm": 0.18, "Al": 0.0}, "threshold_shift_V": -0.526, "largest_force_left_eV_per_angstrom": 0.442, "dopants": {"Al": {"effective_coordination_number": 4.16, "oxygen_bond_angstrom": 1.793, "share_of_its_oxygens_on_Si": 0.62, "share_of_its_oxygens_on_Hf": 0.5}, "Sm": {"effective_coordination_number": 5.56, "oxygen_bond_angstrom": 2.346, "share_of_its_oxygens_on_Si": 0.46, "share_of_its_oxygens_on_Hf": 0.58}}, "Si_O_Si_bridges": 42, "oxygens_on_one_Si": 12, "O_O_bonds": 0}, "structure_from_the_learned_potentials": {"cell_angstrom": [10.5, 10.5, 29.0], "elements": "Si O O Si O O Si O O O O O O O O O O O Si Si O Si O O O O Si Si O O Si O O Si Si O Si O Si Si O O O O Si Si O O O O O O O Si Si O O O Si Si Si O O Si O O O Si O O O Si O O O O Hf O O O O Hf O O O O Hf O O O O O O Hf O Hf O O Hf O O O O Hf Hf Hf Hf Hf O Hf Hf Hf Hf O Hf Hf Hf O Hf O O O O Hf O Hf O O O O O O O O O O Hf O O Hf O Hf O O Sm O O O Sm O O O Sm O O Sm Sm Sm O Al O Al O O", "tags": "00100110100011011001000010011011101100100111100001101101110010010111010111121121111211222212122221221222112121112122112211122111221212221122211211111111111111111111", "positions_angstrom": [[9.808, 4.388, 6.105], [6.827, 3.411, 7.899], [0.428, 8.324, 11.208], [0.954, 9.727, 6.552], [6.502, 7.398, 5.556], [5.185, 5.866, 9.39], [2.921, 4.496, 9.286], [2.878, 5.903, 8.461], [8.585, 7.659, 9.858], [0.759, 0.532, 5.566], [5.803, 4.938, 6.108], [9.678, 7.114, 7.56], [8.546, 3.142, 14.803], [1.415, 2.867, 15.421], [9.866, 4.404, 7.72], [3.718, 8.249, 9.802], [9.324, 3.6, 10.138], [4.779, 7.23, 7.393], [6.358, 0.833, 6.54], [8.756, 0.51, 11.221], [8.28, 4.0, 5.71], [10.03, 7.358, 5.997], [0.396, 3.266, 5.612], [7.738, 0.859, 7.439], [3.419, 4.607, 13.348], [0.888, 8.255, 5.871], [6.811, 3.658, 6.302], [9.825, 7.194, 10.874], [3.068, 9.847, 11.607], [4.859, 0.7, 7.256], [10.404, 4.47, 9.249], [3.223, 7.147, 12.235], [5.324, 0.188, 10.539], [3.263, 0.778, 7.691], [5.771, 4.32, 9.023], [2.982, 4.887, 10.856], [3.914, 7.117, 8.736], [10.159, 9.804, 7.574], [6.076, 10.03, 11.82], [6.037, 6.415, 6.751], [4.265, 3.652, 8.718], [9.026, 6.912, 12.239], [6.585, 3.86, 10.358], [1.43, 3.835, 9.153], [2.709, 5.557, 12.278], [0.844, 1.93, 6.417], [7.196, 6.24, 7.91], [6.655, 10.052, 5.559], [10.175, 5.834, 5.43], [3.777, 1.884, 11.827], [10.461, 5.901, 10.025], [2.39, 1.992, 6.98], [0.473, 7.916, 14.34], [3.783, 0.687, 10.771], [7.415, 8.677, 5.953], [9.91, 0.449, 12.305], [5.804, 0.46, 13.129], [3.124, 0.896, 9.322], [9.21, 0.554, 8.086], [8.287, 7.394, 8.328], [7.992, 3.459, 11.047], [6.299, 2.237, 5.696], [8.869, 8.301, 5.309], [3.847, 8.376, 11.432], [10.222, 1.77, 7.617], [8.052, 4.281, 12.44], [7.905, 1.885, 11.524], [7.455, 3.993, 13.924], [7.6, 8.695, 7.596], [9.118, 0.424, 9.674], [2.43, 9.941, 7.22], [0.617, 6.293, 14.167], [7.182, 1.806, 18.887], [10.09, 7.702, 19.121], [7.786, 5.726, 18.156], [6.235, 8.833, 23.68], [7.775, 3.656, 18.668], [2.758, 10.31, 19.904], [2.737, 8.835, 23.682], [8.548, 10.334, 17.377], [1.061, 10.099, 17.41], [1.078, 9.333, 19.26], [7.659, 9.849, 11.64], [4.482, 6.43, 21.677], [2.086, 7.605, 19.015], [3.516, 0.86, 17.022], [4.48, 2.432, 23.253], [9.733, 6.394, 23.638], [0.984, 9.154, 21.868], [2.733, 3.581, 23.691], [2.759, 7.852, 16.371], [6.231, 1.139, 23.624], [5.512, 8.152, 15.606], [2.734, 10.27, 22.148], [0.976, 1.184, 21.668], [6.236, 10.27, 22.151], [4.479, 1.179, 21.668], [1.706, 5.523, 15.179], [9.735, 10.274, 22.154], [9.735, 8.837, 23.686], [9.604, 5.256, 20.042], [4.484, 9.152, 21.862], [7.984, 1.183, 21.672], [4.485, 7.686, 23.258], [4.473, 0.514, 19.184], [7.996, 0.084, 19.347], [0.981, 2.432, 23.258], [4.983, 2.369, 16.491], [6.228, 3.581, 23.681], [2.763, 6.026, 17.01], [8.294, 6.949, 19.581], [0.928, 6.058, 19.574], [7.986, 7.686, 23.259], [6.324, 4.693, 20.055], [6.232, 5.021, 22.157], [2.732, 5.021, 22.164], [3.965, 9.305, 16.082], [4.459, 2.549, 18.646], [0.984, 7.688, 23.263], [9.732, 1.142, 23.629], [5.092, 9.608, 17.792], [3.798, 4.352, 16.224], [3.84, 2.275, 14.713], [9.734, 5.024, 22.165], [7.987, 6.432, 21.676], [1.737, 0.913, 15.827], [9.862, 10.242, 20.011], [6.092, 10.339, 20.1], [7.984, 3.906, 21.871], [7.988, 9.155, 21.866], [2.74, 10.148, 14.661], [2.734, 6.393, 23.634], [6.186, 0.824, 15.945], [2.73, 1.139, 23.619], [0.983, 3.908, 21.876], [6.237, 6.39, 23.629], [6.95, 9.244, 16.728], [0.105, 0.212, 14.939], [4.479, 3.903, 21.866], [7.982, 2.435, 23.258], [9.731, 3.583, 23.69], [4.484, 4.406, 19.453], [2.646, 4.937, 20.031], [0.98, 6.435, 21.68], [10.227, 4.109, 16.12], [6.23, 2.909, 13.81], [8.004, 7.545, 16.327], [6.92, 5.388, 14.562], [7.821, 1.034, 14.322], [4.506, 5.88, 18.107], [1.142, 5.767, 12.714], [5.374, 8.556, 11.976], [6.283, 5.951, 16.617], [8.068, 9.469, 14.806], [9.42, 3.229, 17.817], [8.038, 7.263, 14.012], [9.965, 9.046, 16.161], [0.97, 9.569, 12.883], [7.412, 8.572, 18.808], [4.809, 1.989, 13.251], [6.408, 3.734, 17.098], [2.824, 3.87, 14.817], [1.058, 5.305, 17.708], [9.689, 5.76, 14.707]]}, "structure_after_r2SCAN": {"cell_angstrom": [10.5, 10.5, 29.0], "elements": "Si O O Si O O Si O O O O O O O O O O O Si Si O Si O O O O Si Si O O Si O O Si Si O Si O Si Si O O O O Si Si O O O O O O O Si Si O O O Si Si Si O O Si O O O Si O O O Si O O O O Hf O O O O Hf O O O O Hf O O O O O O Hf O Hf O O Hf O O O O Hf Hf Hf Hf Hf O Hf Hf Hf Hf O Hf Hf Hf O Hf O O O O Hf O Hf O O O O O O O O O O Hf O O Hf O Hf O O Sm O O O Sm O O O Sm O O Sm Sm Sm O Al O Al O O", "tags": "00100110100011011001000010011011101100100111100001101101110010010111010111121121111211222212122221221222112121112122112211122111221212221122211211111111111111111111", "positions_angstrom": [[9.808, 4.388, 6.105], [6.827, 3.411, 7.899], [0.429, 8.3, 11.1], [0.954, 9.727, 6.552], [6.502, 7.398, 5.556], [5.17, 5.885, 9.379], [2.925, 4.491, 9.286], [2.878, 5.903, 8.461], [8.566, 7.587, 9.868], [0.759, 0.532, 5.566], [5.803, 4.938, 6.108], [9.678, 7.114, 7.56], [8.551, 3.242, 14.73], [1.46, 2.6, 15.298], [9.866, 4.404, 7.72], [3.712, 8.212, 9.829], [9.356, 3.47, 10.032], [4.779, 7.23, 7.393], [6.358, 0.833, 6.54], [8.653, 0.485, 11.151], [8.28, 4.0, 5.71], [10.03, 7.358, 5.997], [0.396, 3.266, 5.612], [7.738, 0.859, 7.439], [3.454, 4.462, 13.389], [0.888, 8.255, 5.871], [6.811, 3.658, 6.302], [9.823, 7.149, 10.879], [3.137, 9.751, 11.639], [4.859, 0.7, 7.256], [10.418, 4.429, 9.237], [3.31, 7.0, 12.247], [5.318, 0.035, 10.442], [3.263, 0.778, 7.691], [5.757, 4.338, 9.006], [3.012, 4.797, 10.871], [3.914, 7.117, 8.736], [10.159, 9.804, 7.574], [6.1, 9.926, 11.727], [6.037, 6.415, 6.751], [4.265, 3.652, 8.718], [9.068, 6.921, 12.278], [6.608, 3.981, 10.33], [1.445, 3.822, 9.132], [2.751, 5.419, 12.317], [0.844, 1.93, 6.417], [7.196, 6.24, 7.91], [6.655, 10.052, 5.559], [10.175, 5.834, 5.43], [3.85, 1.783, 11.788], [10.433, 5.83, 10.058], [2.39, 1.992, 6.98], [0.937, 7.889, 14.23], [3.812, 0.584, 10.745], [7.415, 8.677, 5.953], [9.667, 0.533, 12.383], [5.863, 0.301, 13.046], [3.112, 0.845, 9.323], [9.21, 0.554, 8.086], [8.287, 7.394, 8.328], [8.0, 3.391, 10.897], [6.299, 2.237, 5.696], [8.869, 8.301, 5.309], [3.876, 8.26, 11.455], [10.222, 1.77, 7.617], [8.232, 4.186, 12.287], [7.718, 1.813, 11.201], [7.482, 3.899, 13.698], [7.6, 8.695, 7.596], [9.217, 0.357, 9.669], [2.43, 9.941, 7.22], [0.776, 6.278, 14.192], [7.644, 1.339, 19.121], [10.216, 6.878, 19.339], [8.333, 5.11, 17.759], [6.429, 7.992, 23.546], [8.252, 3.092, 18.647], [2.876, 9.502, 19.798], [2.931, 7.995, 23.548], [8.44, 9.855, 17.269], [1.028, 9.432, 17.343], [1.176, 8.581, 19.127], [7.658, 9.704, 11.45], [4.676, 5.59, 21.544], [2.148, 6.809, 18.711], [3.361, 0.6, 16.936], [4.674, 1.592, 23.12], [9.927, 5.554, 23.505], [1.177, 8.314, 21.735], [2.927, 2.74, 23.558], [3.035, 7.447, 16.198], [6.425, 0.299, 23.491], [5.38, 8.589, 14.983], [2.928, 9.429, 22.015], [1.17, 0.344, 21.535], [6.429, 9.43, 22.018], [4.673, 0.339, 21.534], [1.744, 5.344, 15.208], [9.929, 9.434, 22.021], [9.929, 7.997, 23.553], [9.768, 4.208, 19.853], [4.678, 8.312, 21.729], [8.178, 0.343, 21.539], [4.679, 6.846, 23.125], [4.556, -0.056, 19.252], [8.151, -0.525, 19.26], [1.175, 1.592, 23.125], [4.892, 1.98, 16.559], [6.422, 2.741, 23.548], [2.874, 5.738, 17.079], [8.335, 6.228, 19.442], [1.063, 5.214, 19.49], [8.18, 6.846, 23.125], [6.653, 4.361, 19.887], [6.426, 4.18, 22.024], [2.926, 4.181, 22.03], [3.782, 9.182, 15.888], [4.587, 1.912, 18.764], [1.178, 6.848, 23.13], [9.926, 0.301, 23.496], [5.046, 9.279, 17.596], [3.84, 3.956, 16.33], [4.056, 2.122, 14.648], [9.928, 4.184, 22.031], [8.181, 5.592, 21.543], [1.422, 0.692, 15.982], [10.006, 9.486, 19.877], [6.255, 9.692, 19.937], [8.178, 3.066, 21.738], [8.182, 8.315, 21.732], [2.456, 10.162, 14.66], [2.928, 5.553, 23.501], [6.288, 0.714, 15.961], [2.923, 0.299, 23.486], [1.177, 3.067, 21.743], [6.431, 5.55, 23.496], [6.769, 9.025, 16.471], [-0.176, 0.052, 15.016], [4.673, 3.063, 21.733], [8.176, 1.594, 23.125], [9.925, 2.743, 23.557], [4.832, 3.932, 19.197], [2.916, 4.255, 19.87], [1.174, 5.595, 21.547], [10.258, 4.065, 16.03], [6.412, 2.72, 13.51], [7.547, 7.259, 16.024], [6.746, 5.23, 14.265], [8.121, 0.922, 14.472], [4.691, 5.586, 18.061], [1.179, 5.638, 12.74], [5.449, 8.41, 11.925], [6.414, 5.388, 16.552], [8.057, 9.206, 14.628], [9.503, 2.464, 17.364], [7.381, 7.328, 13.574], [9.82, 8.415, 15.912], [0.916, 9.628, 12.812], [7.55, 7.821, 18.705], [4.947, 1.841, 13.171], [6.284, 3.294, 17.485], [2.915, 3.585, 14.82], [1.266, 4.599, 17.65], [9.812, 6.132, 14.904]]}, "notes_on_the_results": {"known_limit": "Where our DFT code holds a lanthanide's 4f shell in the core, it uses pslibrary's PAW files with an added f projector. That projector was set by agreement with VASP, so a repeat in VASP isn't wholly independent. "}, "run_times": ["melt and quench of 2 cells with the learned potential PET-MAD, 64 runs (164 atoms): 2,030 to 4,439 s each on 4 vCPUs (AMD EPYC, Intel Xeon).", "r²SCAN relaxation in our DFT code, 128 runs (164 atoms): 111 to 1,265 s each on 16 vCPUs (AMD EPYC, Intel Xeon).", "HSE06 single point in our DFT code, 4 runs (164 atoms): 467 to 897 s each on 16 vCPUs (AMD EPYC, Intel Xeon)."]}